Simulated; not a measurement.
{"formula": "Bi2Ti2O7", "space_group": "Fd-3m", "property": "refractive index and optical absorption", "method": {"name": "r²SCAN with spin–orbit coupling, by independent particles, with the shift that would give HSE06's gap without the coupling, and without excitons, local fields or phonons", "program": "dft", "known_error": "In our tests it missed 15 measured gaps of compounds of Tl, Pb or Bi by 0.4 eV on average, mostly too low, and eight refractive indices were 4% too high."}, "notes": ["Each transition is smeared by 0.1 eV, which limits how well an onset is placed.", "The onsets share the error of HSE06's gap. In our tests on 25 oxides of early transition metals to which it gave 2 to 4 eV, HSE06 missed the measured gap, mostly an edge of absorption, by 0.4 eV on average, and was usually too wide.", "The remaining notes are on the crystal's structure and ground state.", "With spin–orbit coupling a gap in r²SCAN is usually too narrow, so it needn't be nearer the real one than the gap without."], "structure": {"origin_choice": 2, "cell": {"a": 10.322}, "sites": [["Bi", "16c", 0, 0, 0], ["Ti", "16d", 0.5, 0.5, 0.5], ["O", "8a", 0.125, 0.125, 0.125], ["O", "48f", 0.4264, 0.125, 0.125]], "relaxed_in": "r²SCAN", "starting_structure": "a calculated one from the Materials Project"}, "values": {"refractive_index_at_long_wavelengths": 2.65, "electronic_permittivity": 7.0, "refractive_index_at_589_nm": 2.83, "abbe_number": 12, "onset_of_direct_absorption_at_1_per_μm_eV": 3.52, "onset_above_band_gap_eV": 0.04, "onset_of_direct_absorption_at_10_per_μm_eV": 3.77, "direct_absorption_at_589_nm_per_μm": 0, "efficiency_of_an_ideal_solar_cell_0.5_μm_thick_by_direct_absorption_percent": 1.2}, "ground_state": {"method": "r²SCAN", "program": "dft", "energy_above_hull_meV_per_atom": 56, "magnetic_order": "none"}, "notes_on_the_results": {"notes": ["Every transition is moved up by 0.85 eV, which without the coupling would make the least direct gap 3.90 eV, as in HSE06. The coupling narrows r²SCAN's least direct gap by 0.43 eV, to 2.63 eV, which the shift makes 3.48 eV. It narrows r²SCAN's band gap by 0.43 eV, and the same change turns the 3.90 eV in HSE06 into 3.48 eV.", "Up to 10 eV, the mean ε₂, smoothed, has a peak of 14 at 4.8 eV.", "Without the coupling, by the same functional and shift, absorption would reach 1 per μm at 3.90 eV, which is at its band gap of 3.90 eV; the index at 589 nm would be 2.72; the Abbe number would be 13.9; a film's efficiency would be 0.1%.", "The remaining notes are on the crystal's structure and ground state.", "Another structure of this formula, one from the Materials Project in space group Pna2_1, lies 38 meV per atom below the crystal.", "Without spin–orbit coupling, a wide gap in r²SCAN of an oxide of Bi is typically within about 10% of the measured edge of absorption."]}, "run_times": {"this_property": ["r²SCAN single point (22 atoms, 4×4×4 k-mesh): 8 s on 4 vCPUs (AMD EPYC).", "HSE06 single point with band energies (22 atoms, 3×3×3 k-mesh, bands at 3 k-points): 18 s on 16 vCPUs (AMD EPYC).", "r²SCAN+SOC single point with band energies (22 atoms, 4×4×4 k-mesh, with a search for the band edges over many further k-points): 17 s on 16 vCPUs (AMD EPYC).", "r²SCAN+SOC single point with independent-particle optics (22 atoms, 4×4×4 k-mesh, 24×24×24 k-mesh for the optics, 164 empty bands): 65 min on 32 vCPUs (AMD EPYC).", "r²SCAN single point with independent-particle optics (22 atoms, 4×4×4 k-mesh, 24×24×24 k-mesh for the optics, 82 empty bands): 4.7 min on 16 vCPUs (AMD EPYC).", "r²SCAN single point with independent-particle optics (22 atoms, 4×4×4 k-mesh, 82 empty bands): 3.8 min on 4 vCPUs (AMD EPYC).", "Together these used 36 vCPU-hours."]}}